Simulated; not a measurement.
{"formula": "Mg3Ag2Al", "space_group": "P4/mmm", "property": "optical response and colour of a metal", "method": {"name": "r²SCAN", "program": "our DFT code", "known_error": "In our tests on 21 metals, its reflectance near 633 nm missed the measured one by 4 percentage points in the median, but by 19 to 28 in copper, TiN and AuAl₂, and in an earlier test by 38 in VN."}, "notes": ["The spectrum is that of independent particles, without local fields or spin–orbit coupling. The free electrons' damping isn't calculated, but taken as 0.1 eV. The transitions between bands are smeared by 0.1 eV, and their lifetimes, which would smooth peaks and dips, are left out.", "A reflectance is a flat surface's at normal incidence, and the colour is that of its mirror reflection in daylight. They and ε are means over polarisations. The film is free-standing and has that mean ε, and the sunlight is AM1.5G. The sphere is far smaller than the wavelength, and a value for a range is a mean over photon energy.", "r²SCAN puts the filled d bands of Ag too high, so any transitions from them begin too low, in a true metal by some tenths of an eV.", "The lowest plasmon is taken as the first energy at which ε₁ rises through zero with an ε₂ under 2, or under 5 if that zero is sharp. The strongest peak of energy loss can lie far higher. Over 8 eV ε₁ often grazes zero, so the plasmon can be many eV wide, and another zero could have counted. Its energy hasn't been tested against measurement."], "structure": {"cell": {"a": 3.33, "c": 9.921}, "sites": [["Mg", "1a", 0, 0, 0], ["Mg", "2g", 0, 0, 0.3247], ["Ag", "2h", 0.5, 0.5, 0.1661], ["Al", "1d", 0.5, 0.5, 0.5]], "relaxed_in": "r²SCAN", "starting_structure": "a calculated one from the Alexandria database"}, "values": {"unscreened_plasma_energy_of_free_electrons_eV": 7.11, "least_unscreened_plasma_energy_over_polarisations_eV": 6.96, "polarisation_of_plasmon_and_onset": "none, as they are those of the mean ε", "lowest_plasmon_eV": 10.17, "interband_onset_eV": null, "reflectance_percent": {"450 nm": 83, "550 nm": 85, "633 nm": 85, "650 nm": 84}, "permittivity_at_633_nm": {"ε1": -34, "ε2": 21}, "interband_ε2": {"0.5 eV": 105, "0.75 eV": 40, "1 eV": 43, "1.25 eV": 45, "1.5 eV": 46, "2 eV": 18, "3 eV": 5.7, "5 eV": 1.5}, "plasmonic_quality_−ε1/ε2_at_633_nm": 1.6, "colour_CIELAB": {"L*": 94, "a*": 0, "b*": 2, "C*": 2}, "sunlight_absorbed_by_an_opaque_piece_percent": 18, "daylight_through_a_10_nm_film_percent": 19, "width_of_hyperbolic_range_eV": 0.0, "absorption_of_a_small_sphere_in_water_um2_per_um3": {"400 to 700 nm": 8.1, "700 to 1350 nm": 2.2}, "mean_interband_ε2_from_800_to_2500_nm": 49}, "ground_state": {"method": "r²SCAN", "program": "our DFT code", "energy_above_hull_meV_per_atom": 55, "magnetic_order": "none"}, "repeats": [{"of": "a metal's optical spectrum", "report": ["Where the record gives no value, any figure that this repeat has for it isn't a value either.", "Optical spectrum by independent particles, in VASP with r²SCAN, on the structure that r²SCAN relaxed in our DFT code, without local fields or spin–orbit coupling. It takes from our DFT code what the highest bands add to ε₁. The free electrons' damping isn't calculated, but taken as 0.1 eV. VASP smears the transitions by 0.19 eV, against 0.1 in our DFT code, so more of the lowest ones' absorption can show at 0.5 eV.", "The free electrons' plasma energy is 7.13 eV (7.2 across c and 7.0 along c). With the other transitions, the lowest plasmon lies at 10.35 eV, where the mean ε₁ rises through zero and ε₂, with the free electrons' part, is 0.87.", "The transitions between bands give a mean ε₂ of 97 at 0.5 eV, 40 at 1 eV, 17 at 2 eV, 6.0 at 3 eV and 1.7 at 5 eV. It is already over 1 at 0.3 eV, the lowest energy that is looked at, so no onset is given. A clear window, in which it stays under 1 just above the plasmon, is looked for only where the plasmon lies under 5 eV.", "At 633 nm (1.96 eV) the mean ε is −35 + 20i, so that −ε₁/ε₂ is 1.8, and a flat surface reflects 86%, as a mean over polarisations.", "It reflects 83% at 450 nm, 85% at 550 nm and 85% at 650 nm. In daylight that is a lightness L* of 94, with a* = 0 (red is positive and green negative) and b* = 2 (yellow is positive and blue negative), for a chroma of 2.", "An opaque piece absorbs 17% of sunlight (AM1.5G), and a free film 10 nm thick, with its ε averaged over directions, would pass 19% of daylight.", "A sphere of it in water, far smaller than the wavelength, has a cross-section for absorption, in μm² for each μm³, of 7.8 from 400 to 700 nm and 2.2 from 700 to 1350 nm, as means over photon energy. It has no strong, clear peak between 0.5 and 5 eV, but rises to 310 by 5 eV. The sphere's plasmon needs ε₁ near −3.5 and a small ε₂.", "From 800 to 2500 nm the transitions between bands give a mean ε₂ of 50. Within that range their ε₂ is 97 at 0.5 eV, 53 at 0.75 eV, 40 at 1 eV, 41 at 1.25 eV and 44 at 1.5 eV.", "Between 0.3 and 8 eV, ε₁ has opposite signs for two polarisations over no range that is 0.05 eV wide, so it isn't hyperbolic.", "These values are from the mean of the spectra on several k-meshes, whose plasma energies are 7.0, 7.2 and 7.2 eV."]}], "notes_on_the_results": {"notes": ["The free electrons' plasma energy is 7.11 eV (7.2 across c and 7.0 along c). With the transitions between bands, the lowest plasmon lies at 10.17 eV, where the mean ε₁ rises through zero and ε₂, with the free electrons' part, is 0.89.", "The mean ε₂ of the transitions between bands is already over 1 at 0.3 eV, the lowest energy that is looked at, so no onset is given. A clear window, in which it stays under 1 just above the plasmon, is looked for only where the plasmon lies under 5 eV.", "The absorption of a small sphere of it in water has no strong, clear peak between 0.5 and 5 eV, but rises to 346 μm² per μm³ by 5 eV. The sphere's plasmon needs ε₁ near −3.5 and a small ε₂.", "The remaining notes are on the crystal's structure and ground state.", "The crystal lies 55 meV per atom above another structure of this formula, one built by analogy with a form of Mg₃Pt₂Al, in space group Fd-3m."]}, "run_times": {"this_property": ["Our DFT code, r²SCAN single point with independent-particle optics (6 atoms, 486 k-points, 70 bands, k·p interpolation between the k-points): 56 s on 4 vCPUs (Intel Xeon)."]}}